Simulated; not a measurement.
{"formula": "BaNi2In", "space_group": "R-3m", "property": "Bader charges", "method": {"name": "r²SCAN, with Bader's analysis of the density", "program": "our DFT code", "known_error": "In our tests on over 100 crystals, our DFT code's and VASP's mean charges of an element differed by 0.01 e in the median, and by about 0.3 e at most, in perchlorates, where our DFT code's match a calculation with all the electrons."}, "notes": ["A Bader charge is not an oxidation state: in a salt it's usually smaller, and in an alloy it also counts how the atoms share the space.", "Our own script averages the atoms' charges, and gives any maximum of the density on a bond between two like atoms of a non-metal or metalloid to those atoms.", "Electrons between the atoms, as in an electride, count as an atom's unless the density has a maximum there."], "values": {"mean_charges_e": {"Ba": 1.17, "Ni": -0.53, "In": -0.11}, "mean_basin_volumes_Å3": {"Ba": 30.0, "Ni": 19.0, "In": 25.1}}, "structure": {"cell": {"a": 4.43, "c": 16.46}, "sites": [["Ba", "3a", 0, 0, 0], ["Ni", "6c", 0, 0, 0.1817], ["In", "3b", 0, 0, 0.5]], "relaxed_in": "r²SCAN", "starting_structure": "a calculated one from the Alexandria database"}, "ground_state": {"method": "r²SCAN", "program": "our DFT code", "energy_above_hull_meV_per_atom": 101, "magnetic_order": "none"}, "run_times": {"this_property": ["Our DFT code, r²SCAN single point with Bader charges (4 atoms, 2,560 k-points): 28 s on 4 vCPUs (AMD EPYC)."]}}